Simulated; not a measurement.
{"material": "amorphous Cu₅₆Y₂₁Si₁₅Al₈", "nominal_atomic_percent": {"Al": 8.0, "Cu": 56.0, "Si": 15.0, "Y": 21.0}, "how_its_cells_were_made": "The learned potential PET-MAD-S 1.6 cooled 6 melts of about 100 atoms (starting temperature 1800 to 2100 K) at 20 to 23 K/ps, with its pressure corrected to DFT's, to 45% of their starting temperature, and then to 300 K in a few ps. VASP, in r²SCAN at one k-point, without spin, then relaxed each glass's atoms and volume at 0 K. So fast a quench leaves more disorder than a real glass has, and the composition may really crystallise or unmix.", "cell": "Number 1 of 6. One cell's values scatter about the glass's.", "atoms_in_the_cell": {"Al": 8, "Cu": 55, "Si": 15, "Y": 21}, "structure": {"method": "A learned potential's quench, relaxed in r²SCAN by VASP.", "cubic_cell_side_angstrom": 11.719, "positions_angstrom": {"Al": [[1.24, 6.08, 2.03], [6.85, 10.42, 7.96], [5.41, 5.4, 8.08], [5.79, 9.23, 10.41], [10.2, 2.88, 7.93], [1.98, 1.67, 3.99], [2.0, 3.83, 10.23], [6.09, 2.66, 1.37]], "Cu": [[11.31, 3.03, 10.19], [2.67, 5.52, 0.19], [2.39, 3.1, 5.91], [3.87, 5.56, 6.03], [5.65, 5.13, 0.47], [6.94, 4.86, 10.02], [4.89, 11.16, 6.68], [5.56, 10.1, 0.98], [8.23, 6.63, 5.26], [11.38, 11.41, 0.93], [5.98, 6.85, 3.74], [8.61, 2.43, 6.05], [5.3, 8.5, 7.88], [9.66, 9.88, 0.02], [6.45, 1.38, 6.5], [8.23, 9.58, 9.76], [2.35, 6.48, 4.3], [10.31, 2.33, 2.28], [10.73, 8.19, 7.24], [1.71, 7.38, 6.77], [6.84, 4.82, 2.54], [10.48, 0.61, 6.66], [9.23, 0.28, 1.99], [2.59, 0.15, 7.9], [4.33, 4.7, 10.15], [2.86, 11.52, 5.44], [4.29, 1.82, 5.29], [1.28, 4.28, 3.77], [6.32, 0.28, 2.29], [2.9, 9.5, 7.49], [8.0, 8.39, 3.58], [10.32, 8.51, 9.65], [8.79, 2.17, 9.83], [7.23, 3.26, 8.18], [5.74, 6.83, 10.36], [3.51, 9.68, 11.46], [10.51, 6.47, 1.36], [5.95, 6.85, 6.21], [9.19, 4.82, 6.7], [2.76, 4.85, 8.05], [9.23, 10.2, 7.41], [1.76, 1.38, 9.91], [4.5, 10.74, 9.01], [4.05, 1.54, 2.51], [9.0, 4.4, 4.15], [5.87, 9.48, 3.28], [1.03, 2.87, 8.05], [6.98, 9.02, 5.88], [6.26, 2.68, 10.61], [8.05, 2.45, 3.07], [3.89, 3.38, 0.42], [6.29, 0.89, 8.95], [9.19, 4.63, 9.3], [2.07, 10.32, 9.64], [0.24, 5.21, 11.47]], "Si": [[1.1, 1.1, 6.5], [7.82, 10.13, 1.98], [11.43, 0.37, 3.27], [1.59, 11.38, 11.56], [1.47, 5.16, 6.06], [8.47, 0.8, 7.85], [10.17, 1.51, 11.7], [9.99, 6.42, 10.72], [5.0, 11.35, 4.31], [9.39, 8.86, 5.46], [6.07, 1.87, 3.95], [10.94, 4.51, 2.6], [0.8, 8.67, 8.62], [8.65, 6.26, 2.8], [1.5, 8.34, 3.28]], "Y": [[2.51, 10.8, 2.45], [8.85, 4.08, 0.48], [11.69, 5.69, 8.52], [7.8, 7.66, 0.45], [10.53, 9.29, 2.69], [8.06, 7.19, 8.2], [4.01, 8.6, 5.14], [4.15, 2.46, 8.18], [3.97, 4.31, 3.23], [6.52, 4.21, 5.5], [3.23, 7.35, 9.48], [4.22, 0.73, 11.34], [11.03, 11.46, 9.45], [7.57, 0.12, 11.35], [8.31, 11.51, 4.71], [0.71, 8.4, 11.64], [1.17, 2.41, 1.13], [11.11, 2.86, 5.03], [11.06, 6.56, 4.74], [4.13, 7.52, 1.52], [0.42, 10.07, 5.69]]}}, "density": {"method": "The volume that VASP's r²SCAN gave after the learned potential's quench.", "known_error": "Against 31 measured amorphous metals it was 3% high on average, and its root-mean-square error in a change was 9%.", "g_per_cm3": 6.19}, "resistivity": {"method": "Calculated by the Kubo–Greenwood formula, in r²SCAN without spin, by our plane-wave PAW DFT code, at 500 eV on a shifted 3×3×3 mesh. The formula's delta function is broadened to a half-width of 0.1 eV at 1/e of its height. The conductivity is averaged over the axes. The structure is VASP's relaxed one, with no thermal motion, so the temperature enters only by the Fermi function. Spin–orbit coupling, localisation beyond the cell, and a real sample's impurities, voids and surfaces are left out.", "known_error": "It narrowly missed our bar on 93 measured amorphous metals with under 40% of Mn, Fe and Co. It was about 10% low on average, and the root-mean-square error of the logarithm was 26% (32% among films), against 53% for one constant. By a split made afterwards, the 71 that are based on transition metals give 21% against 28%, with 83% of clearly different pairs in the right order, where our bar is 85%. All ten that measure over 300 µΩ cm came out at 0.4 to 0.7 of that. Only one of the 93 held nitrogen, and none was a boride or phosphide of an early transition metal.", "at_300_k_microohm_cm": 184.0, "at_other_broadenings_microohm_cm": {"0.05 eV": 197.0, "0.2 eV": 175.0, "0.4 eV": 164.0}, "notes_on_the_results": {"cautions": ["Among the checked alloys that were calculated at 100 to 200 µΩ cm, one constant did as well as this method (22%), so a small difference from another such alloy may not be real."]}}, "density_of_states": {"method": "Our sums over the same levels, in r²SCAN without spin, by our plane-wave PAW DFT code, each broadened by exp(−x²/s²) with s = 0.15 eV, and counting both spins.", "known_error": "It wasn't checked against measurements. A measured Sommerfeld coefficient is larger than the bare one, by the electrons' coupling to vibrations and spins.", "at_the_fermi_level_per_ev_and_atom": 0.38}, "run_times": ["r²SCAN ground state and Kubo–Greenwood sums in our DFT code (99 atoms): 341 s on 16 vCPUs (AMD EPYC)."]}